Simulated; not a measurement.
{"formula": "SrIr2SiAs", "space_group": "I4mm", "property": "orbital make-up of the electronic states", "method": {"name": "r²SCAN, with Löwdin's projections of the states", "program": "our DFT code", "known_error": "In our tests on 61 crystals, our DFT code and VASP agreed within 0.05 eV on a centre and 1 point on a share nine times in ten, but another choice of orbitals often changes a share by 10 to 60% of itself, and typically moves a centre by 0.1 eV, or by 0.3 for an early metal's d and 0.7 for a metal's p."}, "notes": ["Our DFT code projects the states on free atoms' orbitals, made orthogonal by Löwdin's method, and our own script averages over energy, so counts and shares are approximate.", "A shell's centre is the mean energy of the middle 80% of its filled states, over all its element's atoms, and its marks are the means around their 10% and 90% points. Its count includes its share of the bonds, so a formally empty shell has one too.", "Energies are from the Fermi level, and states are counted down to −12 eV, or −17 for Si 3p, As 4s and As 4p. A shell may have gaps between its marks, so its centre is a mean and needn't be a level. Weight in a distant band can pull a mark far out, and the centre too.", "Densities of states are of both spins, and are converged to about 5%, except beside narrow peaks and in dips. Those at the Fermi level are averaged over about 0.1 eV, so beside a steep edge they take in its tail.", "The rest of the states lies in shells that aren't named, such as most elements' outer s, or in no orbital, as between the atoms. Most metals' empty p shells aren't projected on, so their neighbours' counts and shares take in part of that weight.", "The empty d shell of Sr is projected on for the shares, and not for the counts.", "The d shell of Sr is wide enough to take in part of the neighbours' states, so its weight at the Fermi level can be too high.", "These states are calculated without spin–orbit coupling, which would split Ir 5d."], "values": {"filled_shells": {"Ir 5d": {"electrons_per_atom": 8.1, "centre_eV": -3.75, "lower_mark_eV": -6.2, "upper_mark_eV": -1.7}, "Si 3p": {"electrons_per_atom": 2.9, "centre_eV": -4.61, "lower_mark_eV": -7.1, "upper_mark_eV": -1.6}, "As 4s": {"electrons_per_atom": 1.7, "centre_eV": -12.48, "lower_mark_eV": -13.3, "upper_mark_eV": -5.7}, "As 4p": {"electrons_per_atom": 3.7, "centre_eV": -4.98, "lower_mark_eV": -7.0, "upper_mark_eV": -1.5}}, "states_at_the_fermi_level_per_eV_per_atom": 0.28, "mean_states_per_eV_per_atom_in_ranges_from_the_fermi_level": {"−1.5 to 0 eV": 0.32, "−0.3 to 0 eV": 0.3, "0 to 0.3 eV": 0.29, "0 to 1.5 eV": 0.54}, "shares_at_the_fermi_level_percent": {"Ir 5d": 37, "Sr 4d": 22, "As 4p": 16, "Si 3p": 9, "As 4s": 1, "the rest": 14}, "states_at_the_fermi_level_per_eV_per_atom_of_its_element": {"Sr 4d": 0.31, "Ir 5d": 0.26, "Si 3p": 0.13, "As 4s": 0.018, "As 4p": 0.23}}, "structure": {"cell": {"a": 4.126, "c": 10.864}, "sites": [["Sr", "2a", 0, 0, 0], ["Ir", "4b", 0, 0.5, 0.2461], ["Si", "2a", 0, 0, 0.6388], ["As", "2a", 0, 0, 0.3761]], "relaxed_in": "r²SCAN", "starting_structure": "a calculated one from the Open Quantum Materials Database"}, "ground_state": {"method": "r²SCAN", "program": "our DFT code", "energy_above_hull_meV_per_atom": 53, "magnetic_order": "none"}, "notes_on_the_results": {"notes": ["Within 1.5 eV of the Fermi level the density of states, per eV and atom and averaged over about 0.1 eV, is highest (0.93) at +0.65 eV. It stays above half of that from +0.38 to +1.13 eV. Within 1.5 eV of the Fermi level it is lowest (0.25) at −0.65 eV."]}, "run_times": {"this_property": ["Our DFT code, r²SCAN single point with density of states, 2 runs (5 atoms, 9×9×9 k-mesh, 17×17×17 k-mesh for the density of states): 40 to 41 s each on 4 vCPUs (AMD EPYC).", "Of these, the runs added for the analysis of the shells (methods run: r²SCAN) used 2.7 vCPU-minutes.", "Of these, the runs added for the analysis of the Fermi level (methods run: r²SCAN) used 2.7 vCPU-minutes.", "A calculation may also rest on runs that weren't added for it."]}}